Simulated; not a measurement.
{"formula": "Li10N3Br", "space_group": "P-6m2", "property": "electronic permittivity and Born charges", "method": {"name": "HSE06 perturbation theory, with the ions held, on the structure from r²SCAN", "program": "dft", "known_error": "In our tests of HSE06 on 19 crystals without moments, the electronic permittivity was typically 2% from the measured one, and at worst 35% too low."}, "notes": ["The indices and the reflectance, at normal incidence, hold well below the gap and above the vibrations, and the polarisability is by Clausius and Mossotti's relation. A single permittivity is a mean over directions, and the single index and the reflectance follow from the mean electronic permittivity. The principal indices are listed lowest first, and the birefringence is their spread.", "Tensors have x along a and y in the plane of a and b, and a Born tensor is that of the atom at its site's listed position, with a row for each direction of the field. An element's sites are numbered in the structure's order.", "The structure's stability wasn't tested in HSE06.", "The remaining notes are on the crystal's structure and ground state.", "The gap in r²SCAN is typically 20 to 30% too narrow, by our tests."], "structure": {"cell": {"a": 7.363, "c": 3.846}, "sites": [["Li", "1a", 0, 0, 0], ["Li", "3j", 0.1653, 0.8347, 0], ["Li", "3j", 0.5547, 0.4453, 0], ["Li", "3k", 0.8415, 0.1585, 0.5], ["N", "3j", 0.8419, 0.1581, 0], ["Br", "1d", "1/3", "2/3", 0.5]], "relaxed_in": "r²SCAN", "starting_structure": "a calculated one from the Materials Project"}, "values": {"electronic_permittivity": 4.24, "refractive_index": 2.06, "principal_refractive_indices": [2.044, 2.065, 2.065], "birefringence": 0.021, "reflectance_below_the_gap": 0.12, "electronic_polarisability_Å3_per_formula_unit": 22.4, "electronic_permittivity_tensor": [[4.27, 0, 0], [0, 4.27, 0], [0, 0, 4.18]], "born_charges_e": [{"site": "Li1", "mean": 0.73, "tensor": [[0.9, 0, 0], [0, 0.9, 0], [0, 0, 0.38]]}, {"site": "Li2", "mean": 0.93, "tensor": [[1.01, -0.03, 0], [-0.03, 0.97, 0], [0, 0, 0.81]]}, {"site": "Li3", "mean": 0.86, "tensor": [[0.93, 0.01, 0], [0.01, 0.94, 0], [0, 0, 0.7]]}, {"site": "Li4", "mean": 0.87, "tensor": [[0.79, -0.01, 0], [-0.01, 0.79, 0], [0, 0, 1.03]]}, {"site": "N", "mean": -2.37, "tensor": [[-2.56, 0.1, 0], [0.1, -2.45, 0], [0, 0, -2.09]]}, {"site": "Br", "mean": -1.61, "tensor": [[-1.55, 0, 0], [0, -1.55, 0], [0, 0, -1.72]]}]}, "ground_state": {"method": "r²SCAN", "program": "dft", "energy_above_hull_meV_per_atom": 0, "magnetic_order": "none"}, "run_times": {"this_property": ["HSE06 single point (14 atoms, 45 k-points): 11 s on 16 vCPUs (AMD EPYC).", "HSE06 DFPT permittivity and Born charges with their ground state (14 atoms, 45 k-points, further k-points of its own for the field's response): 47 s on 16 vCPUs (AMD EPYC).", "Together these used 15 vCPU-minutes."]}}